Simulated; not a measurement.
{"material": "GaN with Zn on 18.8% of the cation sites and compensating vacancies on 6.25% of the N sites, stress-free", "series": ["Wurtzites with 9 Zn on cation sites and 3 anion vacancies, in a cell of 48 formula units, stress-free: the host changes", "GaN with 9 X on cation sites and 3 anion vacancies, in a cell of 48 formula units, stress-free: the element X changes", "GaN with 3n Zn on cation sites and n anion vacancies, in a cell of 48 formula units, stress-free: the number n changes"], "method": "Plane-wave PAW DFT in our DFT code, with static nuclei, in a neutral periodic cell of 48 formula units, Ga39Zn9N45. Structures were searched with the learned potential PET-MAD, which also proposed the steps, and relaxed on r²SCAN+rVV10's forces at the k-point (¼, ¼, ¼). Values in r²SCAN, PBEsol and LDA are each relaxed again in that functional, on its own lattice, and HSE06's are single points on the r²SCAN+rVV10 structures. Energies, gaps and charges are taken on four k-points that include Γ, after a search for lower electronic states, which also tries spin in the main method, and in the others if the gap is narrow. A gap is between the last filled and the first empty level there, a defect's included. The smooth cutoff is centred at 570 eV, or 510 eV in HSE06. The cell's size and c/a are free, and it keeps its hexagonal shape. The cations are in one fixed quasi-random arrangement. Coordinations are Hoppe's effective ones, with their weighted bond lengths. The dopants' and vacancies' sites aren't searched again in the reversed state, so it can differ in energy. Uniform reversal is a climbing elastic band on which the columns of atoms along c are held in step. The atoms are otherwise free. A barrier is its top over the starting state. That top wasn't tested for a second unstable direction, so a lower way may lie beside it. The polarisation is half the charge that a reversal moves along c, by Berry phases. Those phases, and the images' and the reversed state's energies, are at (¼, ¼, ¼). The steepest slope is the field along c at which the band's own path would run downhill throughout. Nothing is relaxed in a field, so it only estimates the intrinsic coercive field. Real films switch by nuclei and moving walls, at lower fields. The free path holds no atoms, and its barrier depends on the cell's size. It was searched with PET-MAD, on which its way between the saddles rests. The other methods have only the saddle that is highest in the main one.", "known_errors": ["The checks against measurements give mean differences, for r²SCAN+rVV10 unless another method is named. Our marks were set beforehand. A value's is in brackets, and changes between compositions or stresses have to be within 50% of their size, with 80% going the right way.", "The polarisation, against the remanent one of AlScN, AlBN, AlYN, AlGdN, GaScN and ZnMgO films: 7% off on 15 values (mark 10%); the changes are 37% off; 6 of 6 go the right way. This met our marks.", "The steepest slope of a uniform reversal's energy against its polarisation, in stress-free cells, against alloy films' coercive fields: 4.0 times as large on 9 values (mark 50%). This missed our marks. In clamped AlScN it's 6 times. Films switch by nuclei and moving walls.", "That slope's relative changes, against those of coercive fields: the changes are 39% off; 12 of 14 go the right way. This met our marks.", "Barriers have no measured values. Other dopants weren't checked, nor the effects of vacancies.", "VASP's r²SCAN+rVV10 differs by 1% on 6 barriers (of 228 meV per formula unit on average).", "In undoped crystals, on 24 barriers (of 409 meV per formula unit on average), the differences from the RPA are 3% for r²SCAN+rVV10, 4% for r²SCAN, 8% for PBEsol, 4% for LDA and 2% for HSE06.", "The free path is searched twice, the second time harder, and the lower sound one is kept. ", "Our DFT code warns that the Berry phases' mesh is coarse, but 2×2×4 k-points changed 7 polarisations by 0.2% at most.", "Another quasi-random arrangement of the dopants changed 12 uniform barriers by 4% on average, and 19 meV per formula unit at most."], "starting_state": {"r²SCAN+rVV10": {"a_A": 3.209, "c_A": 5.216, "c_over_a": 1.625, "mean_u": 0.3788, "least_and_most_buckling_of_a_column_A": [0.37, 0.72], "volume_per_cation_site_A3": 23.26, "by_element": {"Ga": {"coordination": 3.9, "bond_A": 1.937, "bader_charge_e": 1.65}, "Zn": {"coordination": 3.2, "bond_A": 1.965, "bader_charge_e": 1.05}, "N": {"coordination": 4.0, "bond_A": 1.941, "bader_charge_e": -1.64}}}, "gap_eV": {"r²SCAN+rVV10": 0.73, "HSE06": 1.55}}, "uniform_reversal": {"by the layered hexagonal structure": {"motion": "Each buckled layer flattens, and buckles the other way.", "barrier_meV_per_formula_unit": {"r²SCAN+rVV10": 350.5, "r²SCAN": 360.5, "PBEsol": 338.2, "LDA": 350.6, "HSE06": 359.5}, "polarisation_uC_per_cm2": {"r²SCAN+rVV10": 119.6, "r²SCAN": 118.9, "PBEsol": 119.4, "LDA": 122.0}, "steepest_slope_as_a_field_there_and_back_MV_per_cm": {"r²SCAN+rVV10": [39.8, 38.6], "r²SCAN": [40.8, 39.6], "PBEsol": [38.6, 37.5], "LDA": [40.4, 39.1]}, "reversed_state's_energy_meV_per_formula_unit": {"r²SCAN+rVV10": 15.0, "r²SCAN": 14.4, "PBEsol": 13.9, "LDA": 14.7}, "r²SCAN+rVV10": {"anions'_mean_travel_against_the_cations_A": 1.255, "effective_charge_of_an_anion_over_that_travel_e": -2.95, "images": {"charge_switched_uC_per_cm2": [0.0, 4.6, 12.2, 25.2, 47.2, 80.3, 120.8, 161.2, 193.8, 215.1, 227.3, 234.6, 239.3], "energy_meV_per_formula_unit": [0.0, 15.2, 59.2, 128.8, 218.2, 309.5, 351.1, 309.8, 220.8, 135.2, 70.7, 29.8, 15.0], "largest_force_left_eV_per_A": 0.06}}, "top": {"r²SCAN+rVV10": {"a_A": 3.35, "c_A": 4.604, "c_over_a": 1.374, "mean_u": 0.4996, "least_and_most_buckling_of_a_column_A": [-0.04, 0.21], "volume_per_cation_site_A3": 22.37, "by_element": {"Ga": {"coordination": 3.7, "bond_A": 1.953, "bader_charge_e": 1.68}, "Zn": {"coordination": 3.3, "bond_A": 2.003, "bader_charge_e": 1.08}, "N": {"coordination": 3.8, "bond_A": 1.959, "bader_charge_e": -1.68}}}, "gap_eV": {"r²SCAN+rVV10": 0.68, "HSE06": 1.39}}}}, "lowest_free_path_found": {"search": "PET-MAD relaxed 10 paths, towards 1 reversed state. The one that was kept, by its r²SCAN+rVV10 top, began as the route by the layered hexagonal structure, taken by single columns. It has 18 high summits in PET-MAD, of which r²SCAN+rVV10 refined 1.", "barrier_meV_per_formula_unit": {"r²SCAN+rVV10": 96.7, "r²SCAN": 91.0, "PBEsol": 90.5, "LDA": 97.4, "HSE06": 86.7}, "r²SCAN+rVV10": {"barrier_eV_per_cell": 4.64, "barrier_over_the_lowest_uniform_one": 0.28, "columns_at_the_top": {"under a fifth of the way": 10, "on their way": 1, "over four fifths of the way": 13}}, "top": {"r²SCAN+rVV10": {"a_A": 3.222, "c_A": 5.298, "c_over_a": 1.645, "mean_u": 0.5178, "least_and_most_buckling_of_a_column_A": [-0.78, 0.75], "volume_per_cation_site_A3": 23.82, "by_element": {"Ga": {"coordination": 3.8, "bond_A": 1.933, "bader_charge_e": 1.65}, "Zn": {"coordination": 3.1, "bond_A": 1.96, "bader_charge_e": 1.05}, "N": {"coordination": 3.9, "bond_A": 1.937, "bader_charge_e": -1.64}}}, "gap_eV": {"r²SCAN+rVV10": 0.89, "HSE06": 1.74}}}, "changes": {"from": "GaN, stress-free", "the barrier to uniform reversal by the layered hexagonal structure, in meV per formula unit": {"r²SCAN+rVV10": -139.7, "r²SCAN": -134.9, "PBEsol": -129.9, "LDA": -136.4, "HSE06": -130.2, "methods_agree_on_the_sign": "yes"}, "the barrier on the lowest free path found, in meV per formula unit": {"r²SCAN+rVV10": -29.5, "r²SCAN": -29.0, "PBEsol": -28.0, "LDA": -29.2, "HSE06": -29.7, "methods_agree_on_the_sign": "yes"}, "the polarisation that reverses by the layered hexagonal structure, in μC/cm²": {"r²SCAN+rVV10": -14.6, "r²SCAN": -14.6, "PBEsol": -14.3, "LDA": -14.6, "methods_agree_on_the_sign": "yes"}}, "r²SCAN+rVV10_structure_at_the_top_by_the_layered_hexagonal_structure": {"cell_A": [[10.049, 0.0, 0.0], [0.0, 11.604, 0.0], [0.0, 0.0, 9.208]], "fractional_positions": {"Ga": "0.0008 0.9977 0.9706; 0.1634 0.2510 0.9607; 0.0011 0.1639 0.2234; 0.1667 0.4139 0.2264; 0.0004 0.9985 0.4700; 0.1670 0.2482 0.4803; 0.9910 0.1640 0.7170; 0.1421 0.4060 0.7169; 0.0014 0.5017 0.9734; 0.1673 0.7458 0.9603; 0.0099 0.6693 0.2246; 0.1685 0.9141 0.2148; 0.0011 0.5023 0.4680; 0.1687 0.7521 0.4805; 0.9960 0.6692 0.7169; 0.1645 0.9186 0.7257; 0.4982 0.2541 0.9706; 0.3287 0.1641 0.2163; 0.4828 0.4028 0.2262; 0.5007 0.2462 0.4681; 0.3315 0.1629 0.7238; 0.3320 0.4973 0.9969; 0.4990 0.7278 0.9730; 0.4950 0.9217 0.2398; 0.5008 0.7458 0.4666; 0.5013 0.9226 0.6988; 0.8340 0.2516 0.9824; 0.6635 0.1615 0.2107; 0.6723 0.9997 0.4704; 0.8296 0.2483 0.4571; 0.6657 0.1682 0.7284; 0.8318 0.4156 0.7169; 0.6723 0.4970 0.9507; 0.8391 0.7459 0.9845; 0.8363 0.9195 0.2102; 0.6700 0.5035 0.4851; 0.8363 0.7525 0.4568; 0.6697 0.6774 0.7276; 0.8316 0.9157 0.7306", "Zn": "0.3194 0.0079 0.9706; 0.3281 0.0017 0.4698; 0.5189 0.4075 0.7141; 0.3335 0.6687 0.2219; 0.3384 0.5022 0.4670; 0.3372 0.6838 0.7190; 0.6803 0.0080 0.9682; 0.8518 0.4084 0.2221; 0.6662 0.6917 0.2156", "N": "0.0032 0.0004 0.2200; 0.1642 0.2528 0.2226; 0.9983 0.1672 0.4694; 0.1693 0.4185 0.5050; 0.9952 0.0010 0.7218; 0.1597 0.2407 0.7201; 0.9981 0.1668 0.9723; 0.1705 0.4192 0.9378; 0.0135 0.5028 0.2217; 0.1697 0.7517 0.2244; 0.0008 0.6661 0.4722; 0.1635 0.9164 0.4734; 0.9875 0.5022 0.7213; 0.1564 0.7545 0.7179; 0.0017 0.6637 0.9706; 0.1593 0.9096 0.9685; 0.3350 0.9999 0.1986; 0.4976 0.2406 0.2236; 0.3328 0.1701 0.4718; 0.5142 0.4176 0.4400; 0.3387 0.9971 0.7435; 0.4949 0.2493 0.7164; 0.3314 0.1802 0.9699; 0.5091 0.4213 0.9993; 0.3271 0.4950 0.2095; 0.4926 0.7657 0.1811; 0.3402 0.6685 0.4981; 0.5066 0.9107 0.4706; 0.5145 0.7671 0.7615; 0.3302 0.6520 0.9400; 0.6621 0.9965 0.2084; 0.8304 0.2394 0.2239; 0.6658 0.1629 0.4750; 0.8306 0.4196 0.4562; 0.6645 0.0019 0.7317; 0.8298 0.2542 0.7169; 0.6653 0.1776 0.9655; 0.8343 0.4179 0.9850; 0.8460 0.7546 0.2259; 0.6653 0.6659 0.4576; 0.8330 0.9179 0.4702; 0.6674 0.5087 0.7220; 0.8323 0.7515 0.7169; 0.6749 0.6553 0.9887; 0.8382 0.9099 0.9718"}}, "run_times": ["one route's r²SCAN+rVV10 relaxations and elastic bands in our DFT code, with starts and steps from PET-MAD (93 atoms): 1,039 s on 8 vCPUs (AMD EPYC).", "a search for paths with PET-MAD, and its r²SCAN+rVV10 saddles in our DFT code, 2 runs (93 atoms): 3,367 to 4,893 s each on 16 vCPUs (AMD EPYC).", "r²SCAN+rVV10 single points in our DFT code, with a search for lower electronic states and Bader charges (93 atoms): 952 s on 8 vCPUs (AMD EPYC).", "the phases, bands and saddle relaxed again in r²SCAN, in our DFT code, with steps from PET-MAD (93 atoms): 1,500 s on 8 vCPUs (Intel Xeon).", "r²SCAN single points in our DFT code, with a search for lower electronic states (93 atoms): 158 s on 8 vCPUs (Intel Xeon).", "the phases, bands and saddle relaxed again in PBEsol, in our DFT code, with steps from PET-MAD (93 atoms): 563 s on 8 vCPUs (AMD EPYC).", "PBEsol single points in our DFT code, with a search for lower electronic states (93 atoms): 1,157 s on 8 vCPUs (Intel Xeon).", "the phases, bands and saddle relaxed again in LDA, in our DFT code, with steps from PET-MAD (93 atoms): 319 s on 8 vCPUs (AMD EPYC).", "LDA single points in our DFT code, with a search for lower electronic states (93 atoms): 427 s on 8 vCPUs (AMD EPYC).", "HSE06 single points in our DFT code, with a search for lower electronic states (93 atoms): 134 s on one H100.", "r²SCAN+rVV10 single points in our DFT code, with a search for lower electronic states and Berry phases (93 atoms): 248 s on 8 vCPUs (Intel Xeon).", "r²SCAN single points in our DFT code, with a search for lower electronic states and Berry phases (93 atoms): 173 s on 8 vCPUs (AMD EPYC).", "PBEsol single points in our DFT code, with a search for lower electronic states and Berry phases (93 atoms): 122 s on 8 vCPUs (AMD EPYC).", "LDA single points in our DFT code, with a search for lower electronic states and Berry phases (93 atoms): 325 s on 8 vCPUs (Intel Xeon)."]}